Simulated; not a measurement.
{"formula": "SrAu10Ga2", "space_group": "Fmmm", "property": "Bader charges", "method": {"name": "r²SCAN, with Bader's analysis of the density", "program": "our DFT code", "known_error": "In our tests on over 100 crystals, our DFT code's and VASP's mean charges of an element differed by 0.01 e in the median, and by about 0.3 e at most, in perchlorates, where our DFT code's match a calculation with all the electrons."}, "notes": ["Sites are numbered by element in the order of the structure's list, and are given only where an element's atoms differ by 0.05 e or more.", "A Bader charge is not an oxidation state: in a salt it's usually smaller, and in an alloy it also counts how the atoms share the space.", "Our own script averages the atoms' charges, and gives any maximum of the density on a bond between two like atoms of a non-metal or metalloid to those atoms.", "Electrons between the atoms, as in an electride, count as an atom's unless the density has a maximum there.", "The values leave out spin–orbit coupling."], "structure": {"cell": {"a": 5.521, "b": 12.4, "c": 14.514}, "sites": [["Sr", "4a", 0, 0, 0], ["Au", "8e", 0.25, 0.25, 0], ["Au", "16m", 0, 0.1134, 0.3778], ["Au", "16m", 0, 0.1628, 0.1701], ["Ga", "8d", 0.25, 0, 0.25]], "relaxed_in": "r²SCAN", "starting_structure": "a calculated one from the Alexandria database"}, "values": {"mean_charges_e": {"Sr": 1.5, "Au": -0.29, "Ga": 0.72}, "charges_of_unlike_sites_e": {"Au1": -0.18, "Au2": -0.33, "Au3": -0.31}, "mean_basin_volumes_Å3": {"Sr": 17.9, "Au": 20.6, "Ga": 12.0}}, "ground_state": {"method": "r²SCAN", "program": "our DFT code", "energy_above_hull_meV_per_atom": 36, "magnetic_order": "none"}, "run_times": {"this_property": ["Our DFT code, r²SCAN single point with Bader charges (13 atoms, 384 k-points): 18 s on 16 vCPUs (AMD EPYC)."]}}